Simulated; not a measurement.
{"formula": "La3Mg3PtIn2", "space_group": "P-62m", "property": "relaxed structure and formation energy", "method": {"name": "r²SCAN", "program": "dft", "known_error": "On alloys and other crystals with few anions or none in our tests, it missed measured formation enthalpies by 0.05 eV per atom and volumes by 1.5% on average. Its competing phases and elements may have used any of our builds. Put on one zero, their energies agreed within 0.13 meV per atom in nine of ten, but about one magnetic run in fifty ended in another state."}, "notes": ["A learned potential took the relaxation's first steps, and DFT finished it. No distortion of lower symmetry was looked for, except any that an order of spins or orbitals brings, so the crystal may be unstable against one.", "The values with spin–orbit coupling rest on a further run, with no atom moved. All the others leave it out.", "The hull is built from a list of measured and predicted phases of these elements, in the same method. Most of those were relaxed by a learned potential and then loosely by DFT, which in a few left the potential's cell as it was.", "In our tests the cohesive energies of 22 transition metals missed by 0.4 eV per atom on average, and a compound carries its elements' errors in proportion.", "The states at the Fermi level are averaged over about 0.1 eV.", "The formation energy is relative to double hcp La, hcp Mg, fcc Pt and tetragonal In.", "Our list of phases has no other structure of this formula, so none was compared."], "values": {"formation_energy_eV_per_atom": -0.645, "energy_above_hull_meV_per_atom": 36, "cohesive_energy_eV_per_atom": 3.69, "band_gap_eV": 0.0, "states_at_fermi_level_per_eV_per_atom": 0.97, "unenhanced_sommerfeld_coefficient_mJ_per_K2_per_mol_of_atoms": 2.28, "density_g_per_cm3": 6.23, "volume_Å3_per_atom": 27.09, "magnetic_order": "none", "formation_energy_with_spin_orbit_eV_per_atom": -0.643, "band_gap_with_spin_orbit_eV": 0.0, "states_at_fermi_level_with_spin_orbit_per_eV_per_atom": 0.95, "dimensions_of_bonding": 3, "is_polar": false, "nearest_neighbours_Å": {"Mg–Pt": 2.96, "La–Pt": 3.01, "Mg–In": 3.05}, "neighbours": {"La": "1 Pt at 3.01 Å, 4 In at 3.36 Å and 6 Mg (4 at 3.55 and 2 at 3.77 Å)", "Mg": "2 Pt at 2.96 Å, 2 Mg at 3.01 Å, 2 In at 3.05 Å and 6 La (4 at 3.55 and 2 at 3.77 Å)", "Pt": "6 Mg at 2.96 Å and 3 La at 3.01 Å", "In": "3 Mg at 3.05 Å and 6 La at 3.36 Å"}, "lowest_mixture_of_other_formulas": [{"formula": "LaMgIn", "space_group": "P-62m", "share_of_atoms": 0.667, "formation_energy_eV_per_atom": -0.542, "structure_is_by_analogy": true}, {"formula": "LaMgPt", "space_group": "P-62m", "share_of_atoms": 0.333, "formation_energy_eV_per_atom": -0.959, "structure_is_by_analogy": true}], "energy_above_that_mixture_meV_per_atom": 36}, "structure": {"cell": {"a": 7.667, "c": 4.789}, "sites": [["La", "3f", 0.3931, 0, 0], ["Mg", "3g", 0.7734, 0, 0.5], ["Pt", "1a", 0, 0, 0], ["In", "2d", "1/3", "2/3", 0.5]], "relaxed_in": "r²SCAN", "before_relaxation": {"source": "a calculated one from the Open Quantum Materials Database", "space_group": "P-62m", "cell": {"a": 7.659, "c": 4.773}, "sites": [["La", "3f", 0.3937, 0, 0], ["Mg", "3g", 0.7725, 0, 0.5], ["Pt", "1a", 0, 0, 0], ["In", "2d", "1/3", "2/3", 0.5]]}}, "notes_on_the_results": {"notes": ["No lower state came from starting with parallel or opposed spins."]}, "run_times": {"relaxation_and_ground_state": ["The learned potential PET-MAD, first guess at the structure, which DFT may not use (9 atoms): 14 s on 4 vCPUs (AMD EPYC).", "r²SCAN single point, 9 runs (9 atoms): from 11 s (200 k-points, light settings) to 47 s (200 k-points, spin-polarised, light settings) on 4 vCPUs (AMD EPYC), summing to 3.6 min.", "r²SCAN single point, 8 runs (18 atoms, spin-polarised, light settings): from 12 s (100 k-points) to 63 s (144 k-points) on 16 vCPUs, summing to 4.5 min.", "r²SCAN relaxation (9 atoms, 200 k-points, 7 steps): 31 s on 4 vCPUs (AMD EPYC).", "r²SCAN single point with band energies (9 atoms, 200 k-points, bands at 108 k-points): 12 s on 16 vCPUs (AMD EPYC).", "r²SCAN single point with density of states (9 atoms, 96 k-points, 768-point k-mesh for the density of states): 18 s on 4 vCPUs (AMD EPYC).", "r²SCAN+SOC single point with density of states (9 atoms, 96 k-points, 768-point k-mesh for the density of states): 25 s on 16 vCPUs (AMD EPYC).", "Together these used 1.7 vCPU-hours."]}}